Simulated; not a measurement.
{"formula": "TaNiRh", "space_group": "P6_3/mmc", "property": "electric field gradients and quadrupole couplings", "method": {"name": "r²SCAN", "program": "dft", "known_error": "In our tests on 74 crystals, 83 quadrupole couplings of various elements lay typically 10% from the measured ones, and within 25% four times in five, though small ones can be far off."}, "notes": ["Spin–orbit coupling is left out, which can move the gradients at and beside Ta. In our tests it moved some heavy elements' by next to nothing, and Bi's in Bi₂Se₃ by over half."], "caution": "Some of these results are doubtful; see the notes after them.", "values": {"sites": null}, "structure": {"cell": {"a": 4.248, "c": 5.303}, "sites": [["Ta", "2c", "1/3", "2/3", 0.25], ["Ni", "2d", "1/3", "2/3", 0.75], ["Rh", "2a", 0, 0, 0]], "relaxed_in": "r²SCAN", "starting_structure": "a calculated one from the Alexandria database"}, "ground_state": {"method": "r²SCAN", "program": "dft", "energy_above_hull_meV_per_atom": 41, "magnetic_order": "none"}, "notes_on_the_results": {"notes": ["The gradients are for atoms at rest. Vzz is the tensor's principal value of largest size, in 10²¹ V/m², and η its asymmetry. C_Q is the size of eQVzz/h, for ⁶¹Ni, which has spin 3/2 and Q = +162 mb (Stone, IAEA, INDC(NDS)-0833, 2021). None is given as a value, since a gradient at Ni didn't settle.", "The gradient at Ni didn't settle, since its Vzz of about −0.02 changes by 0.05 on a coarser mesh of k-points.", "Vzz at other sites: Ta +13.3, Rh −10.1.", "At another element's site that isn't called unsure, a coarser mesh of k-points may change the gradient by up to a quarter, or by 0.04 × 10²¹ V/m² where it is small."]}, "run_times": {"this_property": ["r²SCAN single point with electric field gradients, 2 runs (6 atoms): 24 s (2,700 k-points) and 32 s (5,776 k-points) on 4 vCPUs (AMD EPYC)."]}}